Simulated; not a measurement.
{"formula": "Sc4OsGa3", "space_group": "P4/mmm", "property": "Mössbauer parameters", "of": {"nucleus": "189Os"}, "method": {"name": "r²SCAN", "program": "dft", "known_error": "These runs use's own PAW data, which differ from the ground state's."}, "notes": ["The parameters are for atoms at rest. Velocities are for the γ ray of 36.2 keV. The coupling is eQVzz, for the ground level's tabulated quadrupole moment Q of +860 mb (Stone, IAEA, INDC(NDS)-0833, 2021).", "The isomer shift is against a source of ¹⁸⁹Ir, from the density at the nucleus by a straight line that is fitted to the measured shifts of 5 sites. So few sites, none of them in an alloy, make the known error itself unsure, and three of them are complex ions, which we calculated in salts of our own choice. We haven't compared this nucleus's calculated couplings with measured ones.", "Spin–orbit coupling is left out, which can move the gradients at and beside Os. In our tests it moved some heavy elements' by next to nothing, and Bi's in Bi₂Se₃ by over half."], "values": {"sites": {"Os": {"isomer_shift_mm_per_s": -0.98, "quadrupole_coupling_mm_per_s": 7.48, "Vzz_1e21_V_per_m2": 10.5, "asymmetry": 0, "Vzz_axis": "along c"}}}, "structure": {"cell": {"a": 3.296, "c": 13.341}, "sites": [["Sc", "2g", 0, 0, 0.1129], ["Sc", "2g", 0, 0, 0.3692], ["Os", "1c", 0.5, 0.5, 0], ["Ga", "1d", 0.5, 0.5, 0.5], ["Ga", "2h", 0.5, 0.5, 0.2388]], "relaxed_in": "r²SCAN", "starting_structure": "a calculated one from the Alexandria database"}, "ground_state": {"method": "r²SCAN", "program": "dft", "energy_above_hull_meV_per_atom": 10, "magnetic_order": "none"}, "notes_on_the_results": {"notes": ["By Löwdin's projections in the DFT code, Os's d orbitals hold 7.15 electrons, and dxy + dx²−y² − (dxz + dyz)/2 − dz² is +0.01, with z along the axis of Vzz. These counts move charge from anions to cations, so they compare only between sites with like neighbours, and to about 0.03 electron. A positive imbalance makes Vzz more positive, but uneven p orbitals, which aren't counted, often outweigh it."]}, "run_times": {"this_property": ["r²SCAN single point with electric field gradients (8 atoms, 2,704 k-points): 1.8 min on 4 vCPUs (Intel Xeon).", "r²SCAN single point with electric field gradients on a coarser k-mesh as a check (8 atoms, 1,350 k-points): 19 s on 4 vCPUs (Intel Xeon).", "r²SCAN single point (8 atoms, 676 k-points): 43 s on 4 vCPUs (Intel Xeon).", "Together these used 11 vCPU-minutes."]}}